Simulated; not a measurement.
{"formula": "Ba5AgIn4", "space_group": "P4/mmm", "property": "plasma frequency and Fermi velocity", "method": {"name": "r²SCAN", "program": "The DFT code and BoltzTraP2 26.3.1", "known_error": "In our tests on 28 metals, its plasma frequencies missed the measured ones by 13% in the median and were mostly too high, most of all in the magnets Fe and FeSn, at 1.7 and 2.6 times the measured."}, "notes": ["BoltzTraP2 interpolated the bands from 156 irreducible k-points. The sums over the Fermi surface are at 300 K, without spin–orbit coupling. The plasma frequency is Drude's, unscreened. All electrons are taken to have one mean free path λ, which isn't calculated. Correlations that make electrons heavier are left out."], "structure": {"cell": {"a": 4.23, "c": 21.139}, "sites": [["Ba", "1a", 0, 0, 0], ["Ba", "2g", 0, 0, 0.2026], ["Ba", "2g", 0, 0, 0.4035], ["Ag", "1d", 0.5, 0.5, 0.5], ["In", "2h", 0.5, 0.5, 0.1045], ["In", "2h", 0.5, 0.5, 0.3018]], "relaxed_in": "r²SCAN", "starting_structure": "a calculated one from the Alexandria database"}, "values": {"plasma_frequency_eV": 3.7, "rms_fermi_velocity_1e5_m_per_s": 5.38, "resistivity_times_mean_free_path_1e-16_ohm_m2": 20.9, "lowest_plasma_frequency_eV": 3.02, "highest_plasma_frequency_eV": 4.0, "resistivity_times_mean_free_path_along_best_axis_1e-16_ohm_m2": 17.0, "resistivity_times_mean_free_path_along_worst_axis_1e-16_ohm_m2": 38.0}, "ground_state": {"method": "r²SCAN", "program": "dft", "energy_above_hull_meV_per_atom": 59, "magnetic_order": "none"}, "notes_on_the_results": {"notes": ["The plasma frequency is 4.00 eV in the ab plane and 3.02 along c, with a root mean square of 3.70. On their own k-mesh, these sums have 0.69 states per eV and atom at the Fermi level.", "The resistivity times λ is 17.0 × 10⁻¹⁶ Ω m² in the ab plane and 38.0 along c, with a harmonic mean of 20.9."]}, "run_times": {"this_property": ["r²SCAN single point with band energies (10 atoms, 128 k-points, bands at 40 k-points): 25 s on 4 vCPUs (AMD EPYC).", "r²SCAN single point with band energies, 4 runs (10 atoms, 128 k-points): from 13 s (bands at 156 k-points) to 28 s (bands at 320 k-points) on 16 vCPUs (AMD EPYC), summing to 81 s.", "BoltzTraP2, band interpolation and Boltzmann transport, 3 runs (10 atoms, 11 bands): from 7 s (40 irreducible k-points) to 8 s (156 irreducible k-points) on 4 vCPUs (AMD EPYC), summing to 23 s.", "Together these used 25 vCPU-minutes."]}}